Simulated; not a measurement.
{"formula": "BaPdSi4", "space_group": "C2/m", "property": "electric field gradients and quadrupole couplings", "method": {"name": "r²SCAN", "program": "our DFT code", "known_error": "In our tests on 74 crystals, 83 quadrupole couplings of various elements lay typically 10% from the measured ones, and within 25% four times in five, though small ones can be far off."}, "notes": ["The gradients are for atoms at rest. Vzz is the tensor's principal value of largest size. A coupling is the size of eQVzz/h, for the isotope's tabulated quadrupole moment Q (Stone, IAEA, INDC(NDS)-0833, 2021). A site's number counts its element's sites in the structure's order.", "The gradient at Pd is what is left of large parts that cancel. In our repeats of gradients over 0.3 × 10²¹ V/m² that passed our other checks, our DFT code's and VASP's sizes differed by over a quarter at 3 of 36 sites of Pd and 12 of 55 of Pt."], "caution": "Some of these results are doubtful; see the notes after them.", "values": {"sites": {"Ba": {"Vzz_1e21_V_per_m2": 5.19, "asymmetry": 0.63, "Vzz_axis": "towards a neighbouring Si", "isotope": "137Ba", "quadrupole_coupling_size_MHz": 29.6, "highest_NQR_line_MHz": 15.8}, "Pd": {"Vzz_1e21_V_per_m2": 2.79, "asymmetry": 0.75, "isotope": "105Pd", "quadrupole_coupling_size_MHz": 44.5, "highest_NQR_line_MHz": 12.3}, "Si1": {"Vzz_1e21_V_per_m2": -3.64, "asymmetry": 0.23}, "Si2": {"Vzz_1e21_V_per_m2": 3.01, "asymmetry": 0.28}, "Si3": {"Vzz_1e21_V_per_m2": -2.55, "asymmetry": 0.7}}}, "structure": {"cell": {"a": 10.877, "b": 6.078, "c": 8.587, "beta": 120.07}, "sites": [["Ba", "4i", 0.1797, 0, 0.7759], ["Pd", "4i", 0.4715, 0, 0.1998], ["Si", "4g", 0, 0.2325, 0], ["Si", "4i", 0.2176, 0, 0.1879], ["Si", "8j", 0.1379, 0.2039, 0.3701]], "relaxed_in": "r²SCAN", "starting_structure": "a calculated one from the Alexandria database"}, "ground_state": {"method": "r²SCAN", "program": "our DFT code", "energy_above_hull_meV_per_atom": 95, "magnetic_order": "none"}, "notes_on_the_results": {"notes": ["At Pd, Si1, Si2 and Si3, a coarser mesh of k-points may change the gradient by up to a quarter, or by 0.04 × 10²¹ V/m² where it is small."]}, "run_times": {"this_property": ["Our DFT code, r²SCAN single point with electric field gradients, 2 runs (12 atoms): 8 s (384 k-points) and 18 s (847 k-points) on 16 vCPUs (AMD EPYC)."]}}